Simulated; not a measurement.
{"formula": "La2HfPt4Ge3", "space_group": "P-4m2", "property": "optical response and colour of a metal", "method": {"name": "r²SCAN", "program": "dft", "known_error": "In our tests on 21 metals, its reflectance near 633 nm missed the measured one by 4 percentage points in the median, but by 19 to 28 in copper, TiN and AuAl₂, and in an earlier test by 38 in VN."}, "notes": ["The spectrum is that of independent particles, without local fields or spin–orbit coupling. The free electrons' damping isn't calculated, but taken as 0.1 eV. The transitions between bands are smeared by 0.1 eV, and their lifetimes, which would smooth peaks and dips, are left out.", "A reflectance is a flat surface's at normal incidence, and the colour is that of its mirror reflection in daylight. They and ε are means over polarisations. The film is free-standing and has that mean ε, and the sunlight is AM1.5G. The sphere is far smaller than the wavelength, and a value for a range is a mean over photon energy.", "r²SCAN misplaces the f levels of La, so the transitions from or to them are unreliable.", "The lowest plasmon is taken as the first energy at which ε₁ rises through zero with an ε₂ under 2, or under 5 if that zero is sharp. The strongest peak of energy loss can lie far higher. Over 8 eV ε₁ often grazes zero, so the plasmon can be many eV wide, and another zero could have counted. Its energy hasn't been tested against measurement."], "structure": {"cell": {"a": 4.369, "c": 10.573}, "sites": [["La", "2g", 0, 0.5, 0.2646], ["Hf", "1a", 0, 0, 0], ["Pt", "1c", 0.5, 0.5, 0.5], ["Pt", "1d", 0, 0, 0.5], ["Pt", "2g", 0, 0.5, 0.8595], ["Ge", "1b", 0.5, 0.5, 0], ["Ge", "2g", 0, 0.5, 0.6258]], "relaxed_in": "r²SCAN", "starting_structure": "a calculated one from the Alexandria database"}, "values": {"unscreened_plasma_energy_of_free_electrons_eV": 3.0, "least_unscreened_plasma_energy_over_polarisations_eV": 2.39, "polarisation_of_plasmon_and_onset": "across c", "lowest_plasmon_eV": 14.62, "interband_onset_eV": null, "reflectance_percent": {"450 nm": 42, "550 nm": 41, "633 nm": 46, "650 nm": 46}, "permittivity_at_633_nm": {"ε1": 2.4, "ε2": 14}, "interband_ε2": {"0.5 eV": 80, "0.75 eV": 42, "1 eV": 22, "1.25 eV": 16, "1.5 eV": 14, "2 eV": 13, "3 eV": 13, "5 eV": 9.0}, "colour_CIELAB": {"L*": 71, "a*": 3, "b*": -1, "C*": 3}, "sunlight_absorbed_by_an_opaque_piece_percent": 49, "daylight_through_a_10_nm_film_percent": 35, "width_of_hyperbolic_range_eV": 0.0, "absorption_of_a_small_sphere_in_water_um2_per_um3": {"400 to 700 nm": 14, "700 to 1350 nm": 8.4}, "mean_interband_ε2_from_800_to_2500_nm": 30}, "ground_state": {"method": "r²SCAN", "program": "dft", "energy_above_hull_meV_per_atom": 99, "magnetic_order": "none"}, "notes_on_the_results": {"notes": ["The free electrons' plasma energy is 3.00 eV (3.3 across c and 2.4 along c). The plasmon is given for light polarised across c, where the crystal conducts best. That polarisation's ε₁ first rises through zero at 1.39 eV, but with an ε₂ of 9.1 that is too damped to count as a plasmon. The lowest zero that is sharp, or has little loss, is the plasmon at 14.62 eV.", "For light polarised across c, the ε₂ of the transitions between bands is already over 1 at 0.3 eV, the lowest energy that is looked at, so no onset is given. A clear window, in which it stays under 1 just above the plasmon, is looked for only where the plasmon lies under 5 eV.", "At 633 nm, by axis, ε is 6.5 + 12i across c and −5.9 + 19i along c. Depending on the polarisation, it reflects 39% across c and 59% along c, a contrast of 20 points.", "Between 0.5 and 5 eV, a small sphere of it in water absorbs with its most prominent peak at 1.33 eV, where its cross-section for each volume is 11 μm² per μm³ and ε is −1.7 + 9.2i for the polarisation that absorbs most. By 5 eV that cross-section has risen further, to 51. The sphere's plasmon needs ε₁ near −3.5 and a small ε₂.", "From 4.88 eV to 5.96 eV, ε₁ is negative for one polarisation and positive for another, and that is the widest of several such stretches. But to count as hyperbolic it has to be larger in size than ε₂ in both, and no such range is 0.05 eV wide. Within that stretch it comes nearest at 5.80 eV, where ε is 0.92 + 8.5i across c and −1.1 + 7.3i along c."]}, "run_times": {"this_property": ["r²SCAN single point with independent-particle optics (10 atoms, 294 k-points, 147-point k-mesh for the optics, 191 bands, k·p interpolation between the k-points): 2.1 min on 4 vCPUs (Intel Xeon)."]}}